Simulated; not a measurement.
{"formula": "WFeB", "space_group": "Pnma", "property": "dilute substitutional solute", "of": {"solute": "Rh"}, "method": {"name": "r²SCAN supercell, relaxed in a fixed cell and corrected for its strain", "program": "dft", "known_error": "In pure non-magnetic metals, plain r²SCAN missed 22 measured heats of solution by 0.13 eV on average and up to 0.5, 32 changes of volume by 0.6 Å³ and up to 3.8, with transition metals' the worst, and 18 bindings with a vacancy by 0.07 eV and up to 0.2, and all three heats at saturation were 0.3 to 0.7 eV too high; no compound was checked; no magnet was checked in this functional."}, "notes": ["One atom of Rh took the place of one of Fe or W or B in an antiferromagnetic supercell of 72 atoms that repeats every 9.4 Å, and the atoms were relaxed in the fixed cell. Each of three unlike sites was calculated.", "The values leave out spin–orbit coupling.", "The remaining notes are on the crystal's structure and ground state.", "r²SCAN puts the magnetic metals Cr, Fe and Co too low in energy beside many of their compounds, so one that has been made can seem unstable, most of all where that element is among its competing phases.", "r²SCAN can give a metal moments that are too large, or that the real one lacks, and can choose the wrong order."], "structure": {"cell": {"a": 5.798, "b": 3.145, "c": 6.884}, "sites": [["W", "4c", 0.0321, 0.25, 0.1695], ["Fe", "4c", 0.1398, 0.25, 0.5589], ["B", "4c", 0.2624, 0.25, 0.865]], "relaxed_in": "r²SCAN", "starting_structure": "a calculated one from the Materials Project"}, "values": {"replaces": "Fe", "heat_of_solution_from_its_element_eV": 0.49, "chemical_potential_of_the_replaced_atom_for_that_heat_from_its_element_eV": 0.0, "heat_of_solution_at_saturation_eV": 1.14, "change_of_volume_Å3_per_solute_atom": 3.7, "solute_moment_μB": 0.1}, "ground_state": {"method": "r²SCAN", "program": "dft", "energy_above_hull_meV_per_atom": 14, "magnetic_order": "antiferromagnetic"}, "notes_on_the_results": {"notes": ["Its heat of solution on Fe is 0.49 eV, counted from fcc Rh (space group Fm-3m). That is for the growth of the host that favours the solute most, with a chemical potential, counted from the element at 0 K, of 0.00 eV for Fe, in equilibrium with elemental Fe. The heat would be 0.51 eV on W and 2.91 eV on B, in the growth that favours each. So those differences needn't be site preferences. The Rh prefers the site of Fe to that of W by 0.03 eV where the host is grown poorest in Fe or W, and the site of Fe to that of W by 0.24 eV where it is poorest in B. At saturation the heat on Fe is 1.14 eV, with chemical potentials, counted from the elements at 0 K, of −0.66 eV for Rh and 0.00 eV for Fe, in equilibrium with elemental Fe and solid Fe₃Rh from Alexandria. That heat depends on how stable solid Fe₃Rh really is, for which only a predicted structure was used. The higher the heat at saturation, the less dissolves.", "With the Rh on Fe, relaxing moves the nearest atoms: 4 B by 0.03 Å outwards on average; 2 Fe by 0.09 Å outwards. The Rh ends 0.04 Å off the site, and as nearest neighbours has 4 B at 2.16 to 2.28 Å and 2 Fe at 2.49 Å. By the cell's stress and the host's bulk modulus, each atom of Rh would swell the crystal by 3.7 Å³, or 35% of a mean atom's volume. For the fixed cell's strain, 0.01 eV has been taken off its energy there. The Rh has a moment of 0.11 μB. A real solute's may fluctuate or be screened, which this calculation can't show, and its size and heat depend on it. The cell has a net moment of 1.59 μB, against the solute's.", "On W the Rh would change the volume by −0.4 Å³, has next to no moment, and has 5 B at 2.27 to 2.57 Å and 6 Fe at 2.63 to 2.74 Å. On B it would change the volume by +13.0 Å³, has next to no moment, and has 4 Fe at 2.33 to 2.37 Å and 5 W at 2.48 to 2.55 Å.", "No site between the atoms was calculated. Each cell was relaxed again after the Rh had been pushed 0.3 Å off its place, so that no symmetry could hold it. That gained no more than 0.02 eV. A lower form may still have been missed. Zero-point motion and the entropy of vibrations are left out."]}, "run_times": {"this_property": ["Choice of a supercell: 2 s on 16 vCPUs (AMD EPYC).", "r²SCAN single point (12 atoms, 1,296 k-points, spin-polarised): 5 s on one H100 GPU.", "r²SCAN single point, 11 runs (spin-polarised): from 57 s (12 atoms, 1,296 k-points) to 12 min (72 atoms, 6×6×6 k-mesh) on 16 vCPUs, summing to 46 min.", "r²SCAN relaxation in a fixed cell, 9 runs (72 atoms, 24 k-points, spin-polarised): from 1.7 min (4 steps) to 3.4 min (6 steps) on 16 vCPUs (AMD EPYC), summing to 24 min.", "Together these used 19 vCPU-hours and 5 s of an H100.", "Its runs, timed or not, include those on the perfect crystal, but not any shared ones behind its elements' energies and its competing phases."]}}